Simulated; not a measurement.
{"formula": "MgZrN2", "space_group": "R-3m", "property": "infrared spectrum", "method": {"name": "r²SCAN, from the harmonic vibrations at Γ and the Born charges", "program": "dft", "known_error": "In our tests of r²SCAN on 200 measured infrared and Raman lines of 41 crystals, half of the frequencies were within 1.6% and nine in ten within 7%, soft ones worst, but no intensity was compared with a measurement."}, "notes": ["By symmetry, the optical modes are A1g + Eg, seen in Raman spectra alone; and 2A2u + 2Eu, seen in infrared spectra alone.", "Only a few kinds of bond are examined in naming a mode's motion, so it may also stretch others.", "The lines are at their harmonic, transverse frequencies. Stability away from Γ wasn't calculated. Intensities are areas, averaged over directions and for a mole of the formula as it's written. A relative one has the largest as 100, and is null where symmetry forbids the line. Brackets give the direction of the field that is absorbed. Only the main shares of the kinetic energy are given.", "The remaining notes are on the crystal's structure and ground state.", "The gap in r²SCAN is typically 20 to 30% too narrow, by our tests."], "caution": "The crystal's structure or ground state is in some doubt; see the notes after the results.", "structure": {"cell": {"a": 3.214, "c": 15.383}, "sites": [["Mg", "3a", 0, 0, 0], ["Zr", "3b", 0, 0, 0.5], ["N", "6c", 0, 0, 0.2461]], "relaxed_in": "r²SCAN", "starting_structure": "a calculated one from the Alexandria database"}, "values": {"infrared_active_lines": 4, "strongest_line_cm-1": 291, "its_intensity_km_per_mol": 4768, "total_intensity_km_per_mol": 7671, "highest_polar_longitudinal_frequency_cm-1": 676, "lines": [{"frequency_cm-1": 164, "symmetry": "Eu (⊥ c)", "relative_intensity": 23, "raman_active": false, "kinetic_energy": "Mg 49%, Zr 34%, N 16%"}, {"frequency_cm-1": 291, "symmetry": "Eu (⊥ c)", "relative_intensity": 100, "raman_active": false, "kinetic_energy": "N 64%, Mg 34%", "motion": "stretches Mg–N"}, {"frequency_cm-1": 328, "symmetry": "A2u (∥ c)", "relative_intensity": 35, "raman_active": false, "kinetic_energy": "N 57%, Mg 42%", "motion": "stretches Mg–N"}, {"frequency_cm-1": 448, "symmetry": "A2u (∥ c)", "relative_intensity": 3, "raman_active": false, "kinetic_energy": "Mg 41%, Zr 36%, N 23%"}, {"frequency_cm-1": 468, "symmetry": "Eg", "relative_intensity": null, "raman_active": true, "kinetic_energy": "N 100%", "motion": "stretches Zr–N and Mg–N"}, {"frequency_cm-1": 642, "symmetry": "A1g", "relative_intensity": null, "raman_active": true, "kinetic_energy": "N 100%"}]}, "ground_state": {"method": "r²SCAN", "program": "dft", "energy_above_hull_meV_per_atom": 11, "magnetic_order": "none"}, "notes_on_the_results": {"notes": ["The Born charges, as means over directions and each element's atoms, are 2.27 for Mg, 5.28 for Zr and −3.78 for N. A line's dipole needn't follow from the mean Born charges, since their principal values run from 1.91 to 3.00 for Mg and from 3.21 to 6.32 for Zr.", "The remaining notes are on the crystal's structure and ground state.", "The crystal lies 11 meV per atom above another structure of this formula, one from the Materials Project in space group I4_1/amd."]}, "run_times": {"this_property": ["r²SCAN DFPT Γ-point phonons, permittivity and Born charges with their ground state (4 atoms, 338 k-points, further k-points of its own for the field's response): 26 s on 4 vCPUs (AMD EPYC)."]}}